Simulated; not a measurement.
{"formula": "Sc2Al", "space_group": "P6_3/mmc", "property": "relaxed structure and ground state", "method": {"name": "optB86b-vdW", "program": "VASP 6.6.1", "in_general": "The crystal is relaxed with density functional theory in VASP, a plane-wave PAW code, using optB86b-vdW, a nonlocal van der Waals functional, with spin. DFT starts from a learned potential's guess (PET-MAD or PET-OMat) where that lies near the starting structure, and from the starting structure too where the guess goes far. A few collinear magnetic orders are tried wherever a moment survives, and the relaxation keeps the starting symmetry unless such an order lowers it. All this is at 0 K, for perfectly ordered crystals, without zero-point energy, spin–orbit coupling or a Hubbard U. VASP gives the energies, forces and stresses, and our own optimiser moves the atoms and the cell, with the stress corrected for the finite cutoff."}, "values": {"volume_Å3_per_atom": 20.9, "density_g_per_cm3": 3.1, "formation_energy_eV_per_atom": -0.368, "band_gap_eV": 0.0, "magnetic_order": "none"}, "structure": {"cell": {"a": 4.867, "c": 6.111}, "sites": [["Sc", "2a", 0, 0, 0], ["Sc", "2c", "1/3", "2/3", 0.25], ["Al", "2d", "1/3", "2/3", 0.75]], "relaxed_in": "optB86b-vdW", "starting_structure": "a calculated one from the Materials Project", "before_relaxation": {"space_group": "P6_3/mmc", "cell": {"a": 4.893, "c": 6.161}, "sites": [["Sc", "2a", 0, 0, 0], ["Sc", "2c", "1/3", "2/3", 0.25], ["Al", "2d", "1/3", "2/3", 0.75]]}}, "notes_on_the_results": {"notes": ["Relaxed Sc₂Al: space group P6_3/mmc, 6 atoms in the primitive cell, 20.90 Å³ per atom, 3.10 g/cm³", "Neighbours: Sc1 has 8 Sc (2 at 3.06 and 6 at 3.20 Å) and 6 Al at 3.20 Å. Sc2 has 5 Al (3 at 2.81 and 2 at 3.06 Å) and 6 Sc at 3.20 Å. Al has 11 Sc (3 at 2.81, 2 at 3.06 and 6 at 3.20 Å).", "Formation energy: −0.368 eV per atom, from hcp Sc (space group P6_3/mmc) and fcc Al (space group Fm-3m).", "Magnetism: no moments. No lower state came from starting with parallel or opposed spins.", "Band gap (optB86b-vdW): none, so it is a metal. The density of states at the Fermi level, averaged over about 0.1 eV, is 1.41 per eV per atom."]}, "run_times": {"this_calculation": ["VASP, optB86b-vdW single point, 10 runs: from 39 s (6 atoms, 48 k-points, spin-polarised, light settings) to 4.0 min (12 atoms, 144 k-points, spin-polarised, light settings) on 16 vCPUs, summing to 16 min.", "The learned potential PET-OMat, finite-difference Hessian to precondition DFT's relaxation (6 atoms): 8 s on 4 vCPUs (AMD EPYC).", "VASP, optB86b-vdW relaxation (6 atoms, 180 k-points, 4 steps): 3.0 min on 16 vCPUs (AMD EPYC).", "VASP, optB86b-vdW single point with band energies (6 atoms, 448 k-points, bands at 104 k-points): 1.7 min on 16 vCPUs (AMD EPYC).", "Together these used 5.6 vCPU-hours."]}}